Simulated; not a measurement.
{"formula": "AgCuSe2", "space_group": "C2/m", "property": "band gap", "method": {"name": "HSE06, without phonons or spin–orbit coupling", "program": "dft", "known_error": "In our tests HSE06 closed several narrow gaps, of up to 0.3 eV, and an optical one of 0.75 eV. A zero can also be false where the real crystal has a lower symmetry."}, "notes": ["The calculation keeps the crystal's symmetry, so it could miss a gap that needs orbitals or charges to order, or atoms to pair."], "structure": {"cell": {"a": 7.75, "b": 3.564, "c": 6.48, "beta": 112.4}, "sites": [["Ag", "2a", 0, 0, 0], ["Cu", "2d", 0, 0.5, 0.5], ["Se", "4i", 0.1676, 0, 0.7278]], "relaxed_in": "r²SCAN", "starting_structure": "a calculated one from the Alexandria database"}, "values": {"band_gap_eV": 0.0}, "ground_state": {"method": "r²SCAN", "program": "dft", "energy_above_hull_meV_per_atom": 12, "band_gap_eV": 0.0, "magnetic_order": "none"}, "run_times": {"this_property": ["HSE06 single point with band energies (4 atoms, 192 k-points, bands at 8 k-points): 17 s on 16 vCPUs (AMD EPYC).", "HSE06 single point (4 atoms, 192 k-points): 13 s on 16 vCPUs (AMD EPYC).", "Together these used 8.0 vCPU-minutes."]}}